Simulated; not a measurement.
{"formula": "Sr3FeTa2O9", "space_group": "C2/m", "property": "relaxed structure and formation energy", "method": {"name": "r²SCAN+U (U = 2.5 eV on Fe)", "program": "dft", "known_error": "On oxides and halides with a U in our tests, it missed measured formation enthalpies by 0.03 eV per atom and volumes by 1% on average. Its competing phases and elements may have used any of our builds. Put on one zero, their energies agreed within 0.13 meV per atom in nine of ten, but about one magnetic run in fifty ended in another state."}, "notes": ["A learned potential took the relaxation's first steps, and DFT finished it. No distortion of lower symmetry was looked for, except any that an order of spins or orbitals brings, so the crystal may be unstable against one.", "The values with spin–orbit coupling rest on a further run, with no atom moved and the spins started along c. All the others leave it out.", "The hull is built from a list of measured and predicted phases of these elements, in the same method. Most of those were relaxed by a learned potential and then loosely by DFT, which in a few left the potential's cell as it was.", "The energies of the metals with a U, and of O₂, F₂ and Cl₂, each have a shift that is fitted to measured formation enthalpies.", "A label such as Sr1 counts that element's sites, in the structure's order.", "The formation energy is relative to fcc Sr (ferromagnetic in r²SCAN, unlike the real metal; the moments lower that metal by about 8 meV per Sr atom), Fe's fitted energy, bcc Ta and O₂'s fitted energy.", "Our list of phases has no other structure of this formula, so none was compared.", "Its gap is called direct or indirect in the zone of the magnetic cell, which is twice as large as the crystal's primitive cell and folds its bands.", "In our tests on oxides, the gap in r²SCAN with a U missed measured ones by 0.5 eV on average, and was about as often too wide as too narrow.", "r²SCAN+U can choose the wrong magnetic order, or give one to a crystal that really has none.", "With a U, an order of the d orbitals can distort a crystal far more than it really does."], "caution": "Some of these results are doubtful; see the notes after them.", "values": {"formation_energy_eV_per_atom": -3.163, "energy_above_hull_meV_per_atom": 5, "band_gap_eV": 1.53, "gap_is_direct": false, "least_direct_gap_eV": 1.81, "density_g_per_cm3": 6.98, "volume_Å3_per_atom": 13.07, "magnetic_order": "antiferromagnetic", "kind_of_order_is_decided_in_this_method": true, "net_moment_μB_per_formula_unit": 0.0, "formation_energy_with_spin_orbit_eV_per_atom": -3.161, "band_gap_with_spin_orbit_eV": 1.47, "dimensions_of_bonding": 3, "is_polar": false, "nearest_neighbours_Å": {"Ta–O": 1.91, "Fe–O": 2.07, "Sr–O": 2.78}, "neighbours": {"Sr1": "12 O at 2.78 to 2.91 Å [SrO₁₂ cuboctahedron]", "Sr2": "12 O at 2.79 to 2.90 Å [SrO₁₂ cuboctahedron]", "Fe": "6 O (4 at 2.07 and 2 at 2.12 Å) [FeO₆ octahedron]", "Ta": "6 O (3 at 1.91 and 3 at 2.05 Å) [TaO₆ octahedron, angles 87 to 93°]", "O1 and O2": "2 Ta at 2.05 Å (180° apart) and 4 Sr at 2.82 to 2.90 Å", "O3 and O4": "1 Ta at 1.91 Å, 1 Fe at 2.07 to 2.12 Å (Ta–O–Fe 174 to 179°) and 4 Sr at 2.78 to 2.91 Å"}, "shortest_distances_of_other_pairs_Å": {"Sr–Ta": 3.41, "Sr–Fe": 3.45, "Fe–Ta": 3.97, "Sr–Sr": 3.97}, "lowest_mixture_of_other_formulas": [{"formula": "Sr5Ta4O15", "space_group": "P-3c1", "share_of_atoms": 0.533, "formation_energy_eV_per_atom": -3.421, "structure_is_from": "the Materials Project"}, {"formula": "Sr2FeTaO6", "space_group": "P2_1/c", "share_of_atoms": 0.444, "formation_energy_eV_per_atom": -3.023, "structure_is_from": "the Materials Project"}, {"formula": "Fe", "share_of_atoms": 0.022}], "energy_above_that_mixture_meV_per_atom": 5}, "structure": {"cell": {"a": 9.892, "b": 5.64, "c": 7.03, "beta": 90.3}, "sites": [["Sr", "2a", 0, 0, 0], ["Sr", "4i", 0.3353, 0, 0.6606], ["Fe", "2c", 0, 0, 0.5], ["Ta", "4i", 0.3347, 0, 0.1755], ["O", "2b", 0, 0.5, 0], ["O", "4e", 0.25, 0.25, 0], ["O", "4i", 0.1771, 0, 0.3313], ["O", "8j", 0.0804, 0.2533, 0.68]], "relaxed_in": "r²SCAN+U (U = 2.5 eV on Fe)", "before_relaxation": {"source": "a calculated one from the Alexandria database", "space_group": "P-3m1", "cell": {"a": 5.716, "c": 7.054}, "sites": [["Sr", "1a", 0, 0, 0], ["Sr", "2d", "1/3", "2/3", 0.3407], ["Fe", "1b", 0, 0, 0.5], ["Ta", "2d", "1/3", "2/3", 0.8247], ["O", "3e", 0.5, 0, 0], ["O", "6i", 0.1696, 0.8304, 0.6724]]}}, "notes_on_the_results": {"notes": ["The crystal's relaxation began in space group P-3m1 with 15 atoms in the primitive cell, and didn't keep that symmetry.", "Through its 12 O, Sr1 shares faces with 6 Sr, 2 Fe and 6 Ta, and corners with 12 Sr. Through its 12 O, Sr2 shares faces with 6 Sr, 3 Fe and 5 Ta, and corners with 12 Sr. Through its 6 O, Fe shares faces with 8 Sr, and corners with 6 Ta. Through its 6 O, Ta shares faces with 8 Sr, and corners with 3 Fe and 3 Ta (Ta–O–Ta 180°).", "The lowest calculated mixture of competing phases rests on the fitted energy of Fe, with which that metal's compounds are usually off by 0.1 eV for each of its atoms, and seldom by over 0.3. Alloys and other metal-rich compounds of Fe are left out in r²SCAN+U, and one of them might lower the mixture.", "Occupations of the d shells' natural orbitals, out of 1 for each spin, with U = 2.5 eV on Fe: Fe, majority 1.00, 0.99 × 4 and minority 0.95, 0.12, 0.10, 0.04 × 2.", "The electrons with a U may settle in several states, and this is the lowest that a search found in this cell. The orbitals with a U have less symmetry than the starting structure, and the atoms were free to follow."]}, "run_times": {"relaxation_and_ground_state": ["The learned potential PET-OMat, first guess at the structure, which DFT may not use (15 atoms): 7 s on 4 vCPUs (AMD EPYC).", "r²SCAN+U single point (15 atoms, 4×4×4 k-mesh, spin-polarised): 25 s on 4 vCPUs (AMD EPYC).", "r²SCAN+U search for the lowest filling of the orbitals, 3 runs (spin-polarised, light settings): from 24 s (30 atoms, 8 k-points) to 2.1 min (15 atoms, 18 k-points) on 4 vCPUs (AMD EPYC), summing to 3.5 min.", "r²SCAN+U single point, 12 runs (15 atoms): from 9 s (48 k-points, light settings) to 27 s (4×4×4 k-mesh, spin-polarised) on 4 vCPUs (AMD EPYC), summing to 3.6 min.", "r²SCAN+U single point, 7 runs (30 atoms, spin-polarised, light settings): from 7 s (12 k-points) to 17 s (24 k-points) on 16 vCPUs (AMD EPYC), summing to 82 s.", "r²SCAN+U relaxation, 5 runs (spin-polarised): from 17 s (15 atoms, 240 k-points, 2 steps) to 70 s (30 atoms, 120 k-points, 2 steps) on 16 vCPUs (AMD EPYC), summing to 2.6 min.", "r²SCAN+U single point with band energies, 4 runs (30 atoms, spin-polarised): from 16 s (18 k-points, bands at 14 k-points) to 80 s (120 k-points, bands at 106 k-points) on 16 vCPUs (AMD EPYC), summing to 3.2 min.", "r²SCAN+U+SOC single point with band energies (30 atoms, 18 k-points, bands at 14 k-points): 57 s on 16 vCPUs (AMD EPYC).", "Together these used 2.7 vCPU-hours."]}}